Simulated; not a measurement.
{"formula": "InTiF5", "space_group": "Immm", "property": "lattice thermal conductivity", "of": {"temperature_K": 300}, "method": {"name": "harmonic phonons by finite displacements in r²SCAN+U", "program": "Our DFT code for the forces and phonopy 4.13 for the interpolation, with our own scripts for the force constants and sums", "known_error": "In our tests of r²SCAN, 11 of 136 crystals with a measured structure had an imaginary mode, and in 7 crystals whose lowest mode was at 20i to 73i cm⁻¹, VASP's lay within 9 cm⁻¹ of it."}, "notes": ["Wavevectors q are in the reciprocal axes of the conventional cell.", "The remaining notes are on the crystal's structure and ground state.", "In our tests on five chlorides and bromides, the gap in r²SCAN with a U was up to 1.5 eV too narrow. We have tested no fluoride, whose gap may be several eV too narrow."], "caution": "Some of these results are doubtful; see the notes after them.", "values": {"conductivity_W_per_m_K": null}, "structure": {"cell": {"a": 3.913, "b": 7.67, "c": 8.95}, "sites": [["In", "2a", 0, 0, 0], ["Ti", "2c", 0.5, 0.5, 0], ["F", "2d", 0.5, 0, 0.5], ["F", "4h", 0, 0.2421, 0.5], ["F", "4i", 0, 0, 0.2949]], "relaxed_in": "r²SCAN+U (U = 1.4 eV on Ti)", "starting_structure": "a calculated one from the Alexandria database"}, "ground_state": {"method": "r²SCAN+U", "program": "our DFT code", "energy_above_hull_meV_per_atom": 85, "magnetic_order": "none"}, "notes_on_the_results": {"notes": ["No conductivity was calculated, since the Boltzmann equation needs every phonon to be real.", "There are imaginary modes at 12 of the 12 wavevectors that were calculated. The lowest calculated mode is 66i cm⁻¹ at q = (1/2, 0, 1/2). It has 100% of its kinetic energy on F. F moves furthest. So the crystal would distort at 0 K, unless zero-point motion prevents it. Heat can make such a structure stable, which harmonic phonons can't show.", "The remaining notes are on the crystal's structure and ground state.", "The crystal's relaxation began in space group Imm2 with 7 atoms in the primitive cell, and ended within 0.03 Å of the higher symmetry of space group Immm."]}, "run_times": {"this_property": ["Our DFT code, r²SCAN+U single point, 11 runs (7 atoms, 192 k-points): 12 to 23 s each on 4 vCPUs (AMD EPYC), summing to 3.5 min.", "Our DFT code, r²SCAN+U single point, 69 runs: from 7 s (14 atoms, 96 k-points) to 33 s (28 atoms, 48 k-points) on 16 vCPUs, summing to 20 min.", "Our DFT code, r²SCAN+U DFPT permittivity and Born charges with their ground state (7 atoms, 135 k-points, further k-points of its own for the field's response): 15 s on 16 vCPUs (AMD EPYC).", "phonopy, phonon spectrum and thermal properties from given force constants (7 atoms): 3 s on 4 vCPUs (Intel Xeon).", "phonopy, phonon density of states from given force constants (7 atoms): 3 s on 4 vCPUs (Intel Xeon).", "Together these used 5.7 vCPU-hours."]}}